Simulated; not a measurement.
{"formula": "Mg3IrBi", "space_group": "Pmma", "property": "electric field gradients and quadrupole couplings", "method": {"name": "r²SCAN", "program": "dft", "known_error": "These runs use's own PAW data, which differ from the ground state's."}, "notes": ["Spin–orbit coupling is left out, which can move the gradients at and beside Ir and Bi. In our tests it moved some heavy elements' by next to nothing, and Bi's in Bi₂Se₃ by over half."], "caution": "Some of these results are doubtful; see the notes after them.", "structure": {"cell": {"a": 8.71, "b": 3.104, "c": 8.022}, "sites": [["Mg", "2e", 0.25, 0, 0.0362], ["Mg", "4i", 0.0305, 0, 0.7316], ["Ir", "2b", 0, 0.5, 0], ["Bi", "2f", 0.25, 0.5, 0.4752]], "relaxed_in": "r²SCAN", "starting_structure": "a calculated one from the Alexandria database"}, "values": {"sites": {"Mg1": {"Vzz_1e21_V_per_m2": 3.35, "asymmetry": 0.99, "isotope": "25Mg", "quadrupole_coupling_size_MHz": 16.1, "highest_NQR_line_MHz": 4.27}, "Mg2": {"Vzz_1e21_V_per_m2": 1.89, "asymmetry": 0.44, "isotope": "25Mg", "quadrupole_coupling_size_MHz": 9.1, "highest_NQR_line_MHz": 2.64}, "Ir": {"Vzz_1e21_V_per_m2": -25.8, "asymmetry": 0.4, "isotope": "191Ir", "quadrupole_coupling_size_MHz": 510, "highest_NQR_line_MHz": 262}, "Bi": {"Vzz_1e21_V_per_m2": 47.5, "asymmetry": 0.18, "Vzz_axis": "along b (towards a neighbouring Bi)", "isotope": "209Bi", "quadrupole_coupling_size_MHz": 485, "highest_NQR_line_MHz": 80.6}}}, "ground_state": {"method": "r²SCAN", "program": "dft", "energy_above_hull_meV_per_atom": 98, "magnetic_order": "none"}, "notes_on_the_results": {"notes": ["The gradients are for atoms at rest. Vzz is the tensor's principal value of largest size. A coupling is the size of eQVzz/h, for the isotope's tabulated quadrupole moment Q (Stone, IAEA, INDC(NDS)-0833, 2021, and for Bi arXiv:2503.19488). A site's number counts its element's sites in the structure's order.", "By Löwdin's projections in the DFT code, Bi's p orbital along the axis of Vzz holds 1.10 electrons, and the two across it 1.55 each on average. These counts move charge from anions to cations, so they compare only between sites with like neighbours, and to about 0.03 electron. In our tests such counts followed large changes of a gradient, but not always those of about 10%.", "The gradient at Ir is less sure than the known error says.", "At Mg1, Mg2 and Ir, a coarser mesh of k-points may change the gradient by up to a quarter, or by 0.04 × 10²¹ V/m² where it is small.", "Where the asymmetry is near 1, Vzz's sign and axis say little."]}, "run_times": {"this_property": ["r²SCAN single point with electric field gradients (10 atoms, 1,872 k-points): 2.1 min on 4 vCPUs (Intel Xeon).", "r²SCAN single point with electric field gradients on a coarser k-mesh as a check (10 atoms, 800 k-points): 1.7 min on 4 vCPUs (Intel Xeon).", "r²SCAN single point (10 atoms, 384 k-points): 50 s on 4 vCPUs (AMD EPYC).", "Together these used 18 vCPU-minutes."]}}